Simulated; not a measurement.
{"formula": "Y3Fe2Ni4", "space_group": "C2/m", "property": "plasma frequency and Fermi velocity", "method": {"name": "r²SCAN", "program": "The DFT code and BoltzTraP2 26.3.1", "known_error": "In our tests on 28 metals, its plasma frequencies missed the measured ones by 13% in the median and were mostly too high, most of all in the magnets Fe and FeSn, at 1.7 and 2.6 times the measured."}, "notes": ["BoltzTraP2 interpolated the bands from 3737 irreducible k-points. The sums over the Fermi surface are at 300 K, without spin–orbit coupling. The plasma frequency is Drude's, unscreened. All electrons are taken to have one mean free path λ, which isn't calculated. Correlations that make electrons heavier are left out.", "These are the figures of the magnetic order that is given, and can change much with that order.", "The remaining notes are on the crystal's structure and ground state.", "r²SCAN puts the magnetic metals Cr, Fe and Co too low in energy beside many of their compounds, so one that has been made can seem unstable, most of all where that element is among its competing phases.", "r²SCAN can give a metal moments that are too large, or that the real one lacks, and can choose the wrong order."], "structure": {"cell": {"a": 9.804, "b": 3.993, "c": 8.09, "beta": 98.78}, "sites": [["Y", "2a", 0, 0, 0], ["Y", "4i", 0.3748, 0, 0.6223], ["Fe", "4i", 0.3259, 0, 0.2164], ["Ni", "4i", 0.0891, 0, 0.6411], ["Ni", "4i", 0.2637, 0, 0.9165]], "relaxed_in": "r²SCAN", "starting_structure": "a calculated one from the Alexandria database"}, "values": {"plasma_frequency_eV": 2.06, "rms_fermi_velocity_1e5_m_per_s": 2.09, "resistivity_times_mean_free_path_1e-16_ohm_m2": 26.3, "lowest_plasma_frequency_eV": 1.57, "highest_plasma_frequency_eV": 2.45, "resistivity_times_mean_free_path_along_best_axis_1e-16_ohm_m2": 19.8, "resistivity_times_mean_free_path_along_worst_axis_1e-16_ohm_m2": 40.3}, "ground_state": {"method": "r²SCAN", "program": "dft", "energy_above_hull_meV_per_atom": 42, "magnetic_order": "antiferromagnetic"}, "notes_on_the_results": {"notes": ["The plasma frequency is 2.45 eV along b, 2.06 at 12° from [101] and 1.57 along [10−1], with a root mean square of 2.06. On their own k-mesh, these sums have 0.64 states per eV and atom at the Fermi level.", "The resistivity times λ is 19.8 × 10⁻¹⁶ Ω m² along b, 25.8 at 10° from [101] and 40.3 along [10−1], with a harmonic mean of 26.3."]}, "run_times": {"this_property": ["r²SCAN single point with band energies, 29 runs (18 atoms, 375 k-points, spin-polarised): from 70 s (bands at 312 k-points) to 3.0 min (bands at 265 k-points) on 16 vCPUs, summing to 58 min.", "BoltzTraP2, band interpolation and Boltzmann transport, 4 runs (18 atoms): from 4 s (18 bands, 69 irreducible k-points) to 10 s (20 bands, 1,326 irreducible k-points) on 4 vCPUs (AMD EPYC), summing to 24 s.", "BoltzTraP2, band interpolation and Boltzmann transport (18 atoms, 20 bands, 3,737 irreducible k-points): 1.7 min on 32 vCPUs (AMD EPYC).", "Together these used 16 vCPU-hours."]}}